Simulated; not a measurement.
{"formula": "Ca6InO8", "space_group": "Fm-3m", "property": "a calculation that gave no result", "of": {"calculation": "the phonons' Boltzmann equation", "settings": {"functional": "r2SCAN", "temperature": 300, "grain": 100}}, "method": {"name": "the phonons' Boltzmann equation, for the crystal as relaxed in r²SCAN", "program": "dft"}, "notes": ["The remaining notes are on the crystal's structure and ground state.", "Without a U, r²SCAN can turn an insulating oxide or halide with moments into a metal.", "r²SCAN can give a metal moments that are too large, or that the real one lacks, and can choose the wrong order."], "caution": "The crystal's structure or ground state is in some doubt; see the notes after the results.", "structure": {"cell": {"a": 9.539}, "sites": [["Ca", "24d", 0, 0.25, 0.25], ["In", "4a", 0, 0, 0], ["O", "8c", 0.25, 0.25, 0.25], ["O", "24e", 0.2278, 0, 0]], "relaxed_in": "r²SCAN", "starting_structure": "a calculated one from the Alexandria database"}, "ground_state": {"method": "r²SCAN", "program": "dft", "energy_above_hull_meV_per_atom": 80, "magnetic_order": "ferromagnetic", "kind_of_order_is_decided_in_this_method": false}, "notes_on_the_results": {"notes": ["The conductivity isn't settled, since in 2 of the first 2 pairs of displaced supercells the electrons settled with other magnetic moments than the crystal's at rest. The supercells have other k-points and another smearing than the ground state, which can change a metal's moments too.", "The remaining notes are on the crystal's structure and ground state.", "The magnetic order is undecided, since the lowest states are too close to rank with confidence.", "The ground state's Fermi level lies about 0.2 eV below a gap of about 3.8 eV, with 1 hole between them for every 15 atoms."]}, "run_times": {"this_calculation": ["Drawing of randomly displaced supercells: 1 s on 4 vCPUs (AMD EPYC).", "r²SCAN single point, 4 runs (spin-polarised): from 53 s (45 atoms, 32 k-points) to 77 s (75 atoms, 16 k-points) on 16 vCPUs (AMD EPYC), summing to 4.1 min.", "Together these used 66 vCPU-minutes."]}}